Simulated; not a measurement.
{"formula": "La2Au4Ga3Sn", "space_group": "P-4m2", "property": "Mössbauer parameters", "of": {"nucleus": "197Au"}, "method": {"name": "r²SCAN", "program": "dft", "known_error": "Those of linear gold(I) were 11 to 38% too small, and those of square-planar gold(III) up to 1.9 mm/s off, most of all where the measured one is near zero."}, "notes": ["Spin–orbit coupling is left out, which can move the gradients at and beside Au and Sn. In our tests it moved some heavy elements' by next to nothing, and Bi's in Bi₂Se₃ by over half.", "Where the asymmetry is near 1, the signs and Vzz's axis say little.", "The line was fitted to shifts from −1.47 to +2.45 mm/s, so one outside that range may be further off."], "caution": "Some of these results are doubtful; see the notes after them.", "values": {"sites": {"Au1": {"isomer_shift_mm_per_s": null, "quadrupole_splitting_mm_per_s": -0.86, "Vzz_1e21_V_per_m2": -8.11, "asymmetry": 0, "Vzz_axis": "along c"}, "Au2": {"isomer_shift_mm_per_s": null, "quadrupole_splitting_mm_per_s": -0.79, "Vzz_1e21_V_per_m2": -7.41, "asymmetry": 0, "Vzz_axis": "along c"}, "Au3": {"isomer_shift_mm_per_s": null, "quadrupole_splitting_mm_per_s": 0.37, "Vzz_1e21_V_per_m2": 3.04, "asymmetry": 0.98}}}, "structure": {"cell": {"a": 4.483, "c": 10.814}, "sites": [["La", "2g", 0, 0.5, 0.2384], ["Au", "1a", 0, 0, 0], ["Au", "1b", 0.5, 0.5, 0], ["Au", "2g", 0, 0.5, 0.6433], ["Ga", "1c", 0.5, 0.5, 0.5], ["Ga", "2g", 0, 0.5, 0.8753], ["Sn", "1d", 0, 0, 0.5]], "relaxed_in": "r²SCAN", "starting_structure": "a calculated one from the Alexandria database"}, "ground_state": {"method": "r²SCAN", "program": "dft", "energy_above_hull_meV_per_atom": 11, "magnetic_order": "none"}, "notes_on_the_results": {"notes": ["The parameters are for atoms at rest. Velocities are for the γ ray of 77.3 keV. The splitting has the sign of eQVzz, for the ground level's tabulated quadrupole moment Q of +547 mb (Stone, IAEA, INDC(NDS)-0833, 2021). A site's number counts its element's sites in the structure's order.", "At Au1 the isomer shift comes out as +3.35 mm/s.", "At Au2 the isomer shift comes out as +3.36 mm/s.", "At Au3 the isomer shift comes out as +4.04 mm/s.", "At Au3, a coarser mesh of k-points changes the quadrupole splitting by 0.03 mm/s.", "At Au3 the asymmetry is so near 1 that the quadrupole splitting and Vzz have no sign.", "By Löwdin's projections in the DFT code, Au1's d orbitals hold 9.58 electrons, and dxy + dx²−y² − (dxz + dyz)/2 − dz² is +0.02, with z along the axis of Vzz; Au2's d orbitals hold 9.58 electrons, and dxy + dx²−y² − (dxz + dyz)/2 − dz² is +0.02, with z along the axis of Vzz; Au3's d orbitals hold 9.56 electrons, and dxy + dx²−y² − (dxz + dyz)/2 − dz² is +0.01, with z along the axis of Vzz. These counts move charge from anions to cations, so they compare only between sites with like neighbours, and to about 0.03 electron. A positive imbalance makes Vzz more positive, but uneven p orbitals, which aren't counted, often outweigh it.", "The isomer shift is against a source in Pt, from the density at the nucleus by a straight line that is fitted to the measured shifts of 12 sites. It misses those by nearly a fifth of their range, so the shift isn't given as a value."]}, "run_times": {"this_property": ["r²SCAN single point with electric field gradients (10 atoms, 1,960 k-points): 2.3 min on 4 vCPUs (Intel Xeon).", "r²SCAN single point with electric field gradients on a coarser k-mesh as a check (10 atoms, 800 k-points): 69 s on 4 vCPUs (Intel Xeon).", "r²SCAN single point (10 atoms, 384 k-points): 43 s on 4 vCPUs (AMD EPYC).", "Together these used 17 vCPU-minutes."]}}